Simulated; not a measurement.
{"property": "hyperfine couplings of a paramagnetic defect, as ESR and ENDOR would see them", "host": "monoclinic HfO₂", "formula": "HfO2", "defect": "Cu on a site of Hf", "symbol": "Cu_Hf", "charge": 0, "spin_S": "1/2", "method": "Every coupling is calculated by DFT, and not measured, in the plane-wave PAW program VASP 6.6.1 (a patched build), with the tensors as in Szász, Hornos, Marsman and Gali (Phys. Rev. B 88, 075202). Each is under its method's name: the screened hybrid HSE06; DD-PBE0, an unscreened hybrid with a share of 1/ε∞ = 0.22 of exact exchange (with ε∞ from r²SCAN in our DFT code); the meta-GGA r²SCAN; or the GGA PBEsol. With less exact exchange a trapped carrier tends to spread further. The cell has 144 sites, on r²SCAN's lattice from our DFT code, with the Γ point alone, a cutoff of 450 eV and the PAW files Cu_pv, Hf_sv and O. The starting structure and the spin came from an earlier search over sites, shapes and spins, in r²SCAN and HSE06 in our DFT code. HSE06 relaxed it at that spin, aiming at forces under 0.05 eV/Å. Each method was then made self-consistent at that one structure and spin, from HSE06's orbitals. The contact term includes VASP's perturbative term for the core's polarisation at Cu and O, which VASP finds with a GGA's potential in every method. It leaves out the frozen core's polarisation at Hf. No quadrupole coupling is given for Hf, as the field gradient there depends too much on the PAW file or on spin–orbit coupling. The calculation is scalar-relativistic, with no spin–orbit coupling, and so has no g shift and no orbital term. It has no vibrations either. Nuclear spins, moments and abundances are from EasySpin's table, after Stone (IAEA INDC(NDS)-0658 and 0650).", "lab_check": "For transition-metal guests' own nuclei, the method missed its check against 28 measured couplings: HSE06's median error in a coupling's size was 39%, with 8 within 30%. DD-PBE0's was 39%, r²SCAN's 51% and PBEsol's 48%. Even the 16 d³ and d⁵ ions of V to Fe, which have little orbital moment, were all too small in size in HSE06, by 30 to 57%. The 5 d⁷ and d⁸ ions of Co, Ni and Cu, whose orbital term is left out, were all too large, by 15 to 216%. For nuclei other than transition-metal guests' own, the method passed its check against 73 measured couplings of 45 centres: HSE06's median error in a coupling's size was 7%, with 65 within 30%. DD-PBE0's was 7%, r²SCAN's 10% and PBEsol's 19%. HSE06's median error in 16 measured quadrupole couplings' sizes was 8%, and 58 of 71 centres had the point group of their source's model. Signs weren't checked, and many of the measured values were read from abstracts or from others' tables. Another 8 measured centres have no finished calculation.", "known_error": "In tests in HSE06 on a few centres, the largest coupling of the atom with the most spin changed by up to 7% in a cell twice as large (5 centres, in SiC, AlN, Si₃N₄ and HfO₂), by up to 3% with a higher cutoff and finer grids (9 centres), and by under 1% when relaxed further (10). In the first two of those tests, weaker couplings changed by up to 11% and 6%. All of those were at the Γ point. For five more centres in smaller cells of InGaZnO₄, In₂O₃ and ZnO, three of them at a mean-value point, the higher cutoff and finer grids changed none by over 4%. In narrower gaps the spin reaches further, and the errors are larger: for Se⁺ in Si, in PBEsol, 512 sites on a mesh changed the nearest Si's coupling by about 20%, and a weaker one by over a factor of two. Each PAW file was tested on a few small radicals or free ions, against all-electron X2C in PySCF in the same functional, with the coupling's operator by our own code. Each isotope below has VASP's error in a for the worst test with s-like spin, and for the worst with pure p or d spin, whose a comes from polarisation alone, where there was such a test. Those errors are percentages of the all-electron HSE06 value, and a positive one lies on the side away from zero. With p or d spin, much of r²SCAN's and PBEsol's difference from HSE06 in a is this error in the core's treatment, so b and the atoms' spins compare the functionals more fairly. The field gradients weren't tested in that way. Quadrupole couplings of B, Zn, Ga, Ge and In may be somewhat off. Searching 47 defects again, with three times the random moves, found a state that was over 0.1 eV lower at 5 of their 154 stable charges (3%), all in oxides.", "definitions": "Couplings are for H = S·A·I, with the state's whole spin S, and include the sign of the isotope's magnetic moment. The isotropic part a is the contact term. The axial part b is half of the dipolar principal value of largest size, so an axial tensor has a + 2b along its axis and a − b across it. At g = 2, 28.0 MHz splits a line by 1 mT. Vzz is the electric field gradient's principal value of largest size, and η is |Vxx − Vyy|/|Vzz|. In the methods other than HSE06, b and Vzz are from the principal values whose axes lie nearest to HSE06's. An atom's spin is the net spin, in electrons, of all the space that is nearer to it than to any other atom, so a vacancy's is shared among its neighbours. The parts by angular momentum are those within its PAW sphere, which misses much of a diffuse orbital and can take in some of a neighbour's. Places are in Å from the defect's middle. They and the axes are in the Cartesian frame of the primitive cell below. A small v is a vacancy.", "notes": ["The search met a lower state, at this charge or another, in which the host had rearranged further or another defect had formed. That state wasn't taken as a start.", "Another state, with S = 3/2, was relaxed too, and in HSE06 lies 0.16 eV above this one."], "structure_in_HSE06": {"in_words": "One Cu lies 0.78 Å from a 7-fold site of Hf, with 4 O at 1.81 to 1.89 Å.", "atoms_as_element_x_y_z_spin": ["Cu 0.00 0.00 0.00 0.00", "O 0.84 1.60 0.06 0.01", "O 1.36 -0.88 0.91 0.02", "O -0.93 -1.45 -0.69 0.00", "O -1.32 1.00 -0.91 0.00", "Hf 0.13 2.25 -1.91 0.00", "O -1.53 -1.62 1.99 0.00", "O 1.29 0.71 -2.60 0.00", "O 0.33 0.65 2.97 0.78"]}, "spin_on_all_atoms_by_element": {"HSE06": {"Cu": 0.0, "Hf": -0.03, "O": 1.03}, "DD-PBE0": {"Cu": 0.0, "Hf": -0.03, "O": 1.03}, "r²SCAN": {"Cu": 0.0, "Hf": -0.03, "O": 1.03}, "PBEsol": {"Cu": 0.0, "Hf": -0.02, "O": 1.02}}, "isotopes": {"⁶³Cu": {"I": "3/2", "γ/2π_MHz/T": 11.3, "Q_barn": -0.22, "natural_abundance_percent": 69.17, "tests_on_radicals": {"with pure d spin": {"all_electron_a_in_HSE06_MHz": -367, "VASP's_error_percent": {"HSE06": -21, "r²SCAN": 2}}, "with s-like spin": {"all_electron_a_in_HSE06_MHz": 5937, "VASP's_error_percent": {"HSE06": 1, "r²SCAN": 1, "PBEsol": 3}}, "VASP's_error_in_b_in_HSE06_percent": 6}}, "¹⁷O": {"I": "5/2", "γ/2π_MHz/T": -5.774, "Q_barn": -0.0256, "natural_abundance_percent": 0.038, "tests_on_radicals": {"with s-like spin": {"all_electron_a_in_HSE06_MHz": -275, "VASP's_error_percent": {"HSE06": 3, "r²SCAN": 15, "PBEsol": 6}}, "with pure p spin": {"all_electron_a_in_HSE06_MHz": -58.8, "VASP's_error_percent": {"HSE06": 5, "r²SCAN": 69, "PBEsol": 19}}, "VASP's_error_in_b_in_HSE06_percent": 2}}, "¹⁷⁷Hf": {"I": "7/2", "γ/2π_MHz/T": 1.728, "Q_barn": 3.37, "natural_abundance_percent": 18.6, "tests_on_radicals": {"with pure d spin": "none", "with s-like spin": {"all_electron_a_in_HSE06_MHz": 511, "VASP's_error_percent": {"HSE06": 10, "r²SCAN": 10, "PBEsol": 12}}, "VASP's_error_in_b_in_HSE06_percent": -7}}}, "about_the_shells": "No symmetry was imposed on the runs. The approximate point group has those of the crystal's operations that keep the nearby atoms within 0.07 Å (0.2 Å in a flexible network, if its bonds match), and the main spins and their couplings within 15%, in HSE06 or on a mesh if one was run. Spins and tensors are averaged over it, since the supercell and its k-point often have less symmetry than the defect. Where they split like nuclei by more than that, the group found is too low. A shell is the nuclei of one element that lie about as far from the defect's middle and whose principal values match within about 5% of the largest, by symmetry or by chance. Its values are their mean, and its place, neighbours and axis are those of one of them. Only the defect's own atoms, those with the most spin and the most strongly coupled are given, and none that lies nearly as close to the defect's image in the next cell. The values are for one frozen structure, whose spin can be gathered on fewer atoms than ESR finds. A real centre that hops or tunnels between like distortions shows their average, and one on another of the host's sites may differ.", "approximate_point_group": "C1", "shells": [{"nucleus": "⁶³Cu", "count": 1, "role": "the defect's own", "place_Å": "0.00 0.00 0.00", "from_the_nearest_atom_with_the_most_spin_Å": 3.06, "neighbours": "4 O at 1.81 to 1.89 Å", "spin_on_each_atom": {"HSE06": -0.002, "DD-PBE0": -0.001, "r²SCAN": 0.002, "PBEsol": 0.004}, "spin_in_its_sphere_in_HSE06": {"d": -0.001}, "isotropic_a_MHz": {"HSE06": -5.12, "DD-PBE0": -4.59, "r²SCAN": -2.76, "PBEsol": 0.79}, "core's_part_of_a_in_HSE06_MHz": 0.31, "axial_b_MHz": {"HSE06": 2.4, "DD-PBE0": 2.28, "r²SCAN": 2.25, "PBEsol": 2.26}, "principal_values_in_HSE06_MHz": [-7.92, -7.13, -0.32], "axis_of_b_in_HSE06": "-0.08 0.08 0.99", "quadrupole_coupling_eQVzz/h_MHz": {"HSE06": 101, "DD-PBE0": 97.7, "r²SCAN": 82.0, "PBEsol": 75.1}, "η_in_HSE06": 0.17}, {"nucleus": "¹⁷O", "count": 1, "role": "the one with the most spin in HSE06", "place_Å": "0.33 0.65 2.97", "neighbours": "2 Hf at 2.06 to 2.09 Å and 1 O at 2.35 Å", "spin_on_each_atom": {"HSE06": 0.775, "DD-PBE0": 0.761, "r²SCAN": 0.716, "PBEsol": 0.614}, "spin_in_its_sphere_in_HSE06": {"s": 0.011, "p": 0.633}, "isotropic_a_MHz": {"HSE06": -45.8, "DD-PBE0": -42.6, "r²SCAN": -88.2, "PBEsol": -24.5}, "core's_part_of_a_in_HSE06_MHz": 102, "axial_b_MHz": {"HSE06": -119, "DD-PBE0": -117, "r²SCAN": -111, "PBEsol": -93.0}, "principal_values_in_HSE06_MHz": [-284, 74.5, 72.1], "axis_of_b_in_HSE06": "0.22 0.20 0.96", "quadrupole_coupling_eQVzz/h_MHz": {"HSE06": -13.1, "DD-PBE0": -12.9, "r²SCAN": -11.9, "PBEsol": -9.59}, "η_in_HSE06": 0.27}, {"nucleus": "¹⁷O", "count": 1, "place_Å": "0.03 1.51 5.14", "from_the_nearest_atom_with_the_most_spin_Å": 2.35, "neighbours": "3 Hf at 2.06 to 2.16 Å and 1 O at 2.35 Å", "spin_on_each_atom": {"HSE06": 0.181, "DD-PBE0": 0.19, "r²SCAN": 0.204, "PBEsol": 0.236}, "spin_in_its_sphere_in_HSE06": {"s": 0.006, "p": 0.159}, "isotropic_a_MHz": {"HSE06": -35.8, "DD-PBE0": -34.9, "r²SCAN": -44.3, "PBEsol": -25.3}, "core's_part_of_a_in_HSE06_MHz": 26.3, "axial_b_MHz": {"HSE06": -31.1, "DD-PBE0": -32.2, "r²SCAN": -34.2, "PBEsol": -37.2}, "principal_values_in_HSE06_MHz": [-97.9, -5.16, -4.42], "axis_of_b_in_HSE06": "-0.28 0.48 0.83", "quadrupole_coupling_eQVzz/h_MHz": {"HSE06": -2.36, "DD-PBE0": -2.53, "r²SCAN": -2.82, "PBEsol": -3.32}, "η_in_HSE06": 0.46}, {"nucleus": "¹⁷⁷Hf", "count": 1, "place_Å": "-0.87 2.29 3.33", "from_the_nearest_atom_with_the_most_spin_Å": 2.06, "neighbours": "7 O at 2.06 to 2.16 Å", "spin_on_each_atom": {"HSE06": -0.017, "DD-PBE0": -0.017, "r²SCAN": -0.017, "PBEsol": -0.014}, "spin_in_its_sphere_in_HSE06": {"s": -0.001, "p": -0.001, "d": -0.017}, "isotropic_a_MHz": {"HSE06": -23.9, "DD-PBE0": -23.4, "r²SCAN": -23.7, "PBEsol": -19.9}, "axial_b_MHz": {"HSE06": 0.66, "DD-PBE0": 0.65, "r²SCAN": 0.68, "PBEsol": 0.5}, "principal_values_in_HSE06_MHz": [-24.8, -24.4, -22.6], "axis_of_b_in_HSE06": "0.78 0.62 -0.06"}, {"nucleus": "¹⁷⁷Hf", "count": 1, "place_Å": "2.14 -0.39 2.88", "from_the_nearest_atom_with_the_most_spin_Å": 2.09, "neighbours": "7 O at 2.04 to 2.24 Å", "spin_on_each_atom": {"HSE06": -0.008, "DD-PBE0": -0.007, "r²SCAN": -0.009, "PBEsol": -0.006}, "spin_in_its_sphere_in_HSE06": {"s": -0.001, "p": -0.001, "d": -0.009}, "isotropic_a_MHz": {"HSE06": -20.3, "DD-PBE0": -19.7, "r²SCAN": -20.4, "PBEsol": -15.6}, "axial_b_MHz": {"HSE06": -0.79, "DD-PBE0": -0.76, "r²SCAN": -0.69, "PBEsol": -0.46}, "principal_values_in_HSE06_MHz": [-21.9, -19.9, -19.1], "axis_of_b_in_HSE06": "0.79 -0.59 0.17"}, {"nucleus": "¹⁷O", "count": 1, "place_Å": "1.36 -0.88 0.91", "from_the_nearest_atom_with_the_most_spin_Å": 2.77, "neighbours": "1 Cu at 1.86 Å and 2 Hf at 2.13 to 2.17 Å", "spin_on_each_atom": {"HSE06": 0.025, "DD-PBE0": 0.025, "r²SCAN": 0.03, "PBEsol": 0.037}, "spin_in_its_sphere_in_HSE06": {"s": 0.001, "p": 0.022}, "isotropic_a_MHz": {"HSE06": -6.8, "DD-PBE0": -6.55, "r²SCAN": -8.13, "PBEsol": -5.5}, "core's_part_of_a_in_HSE06_MHz": 3.66, "axial_b_MHz": {"HSE06": -4.32, "DD-PBE0": -4.43, "r²SCAN": -5.21, "PBEsol": -5.84}, "principal_values_in_HSE06_MHz": [-15.4, -2.78, -2.18], "axis_of_b_in_HSE06": "-0.53 0.55 0.65", "quadrupole_coupling_eQVzz/h_MHz": {"HSE06": -7.26, "DD-PBE0": -7.24, "r²SCAN": -7.01, "PBEsol": -6.83}, "η_in_HSE06": 0.48}, {"nucleus": "¹⁷O", "count": 1, "place_Å": "-1.98 1.30 1.83", "from_the_nearest_atom_with_the_most_spin_Å": 2.66, "neighbours": "3 Hf at 2.07 to 2.15 Å", "spin_on_each_atom": {"HSE06": 0.026, "DD-PBE0": 0.027, "r²SCAN": 0.033, "PBEsol": 0.042}, "spin_in_its_sphere_in_HSE06": {"s": 0.001, "p": 0.024}, "isotropic_a_MHz": {"HSE06": -5.52, "DD-PBE0": -5.26, "r²SCAN": -6.63, "PBEsol": -3.72}, "core's_part_of_a_in_HSE06_MHz": 3.92, "axial_b_MHz": {"HSE06": -4.9, "DD-PBE0": -5.03, "r²SCAN": -5.94, "PBEsol": -6.75}, "principal_values_in_HSE06_MHz": [-15.3, -0.78, -0.45], "axis_of_b_in_HSE06": "0.97 -0.22 0.08", "quadrupole_coupling_eQVzz/h_MHz": {"HSE06": 1.14, "DD-PBE0": 1.11, "r²SCAN": 1.02, "PBEsol": 0.99}, "η_in_HSE06": 0.57}, {"nucleus": "¹⁷⁷Hf", "count": 1, "place_Å": "1.72 2.65 5.47", "from_the_nearest_atom_with_the_most_spin_Å": 3.49, "neighbours": "7 O at 2.04 to 2.25 Å", "spin_on_each_atom": {"HSE06": -0.001, "DD-PBE0": -0.001, "r²SCAN": -0.001, "PBEsol": -0.001}, "spin_in_its_sphere_in_HSE06": {"d": -0.001}, "isotropic_a_MHz": {"HSE06": -5.62, "DD-PBE0": -5.72, "r²SCAN": -6.64, "PBEsol": -6.81}, "axial_b_MHz": {"HSE06": 0.35, "DD-PBE0": 0.36, "r²SCAN": 0.35, "PBEsol": 0.37}, "principal_values_in_HSE06_MHz": [-6.1, -5.83, -4.92], "axis_of_b_in_HSE06": "-0.58 0.15 0.80"}], "agreement_between_methods": {"about": "Each is against HSE06. The overlap is 1 − Σ|s − s′|/Σ(|s| + |s′|) over all atoms, and is 1 where their spins are the same. The counts and the mean are over the shells above that have a principal value of 5 MHz or more in HSE06, and the mean is of the changes' sizes, in the principal value whose axis lies nearest to that of HSE06's largest. DD-PBE0 has nearly HSE06's share of exact exchange in this host, so their agreement is little test.", "DD-PBE0": {"overlap_of_the_atoms'_spins": 0.99, "shells_with_the_same_sign_of_a": "8 of 8", "same_strongest_shell": true, "mean_change_in_the_largest_principal_value_percent": 2}, "r²SCAN": {"overlap_of_the_atoms'_spins": 0.94, "shells_with_the_same_sign_of_a": "8 of 8", "same_strongest_shell": true, "mean_change_in_the_largest_principal_value_percent": 14}, "PBEsol": {"overlap_of_the_atoms'_spins": 0.85, "shells_with_the_same_sign_of_a": "7 of 8", "same_strongest_shell": true, "mean_change_in_the_largest_principal_value_percent": 22}}, "host_crystal": {"space_group": "P2_1/c", "primitive_cell_Å": ["5.1136 0.0000 -0.0068", "0.0000 5.1816 0.0000", "-0.8647 0.0000 5.2237"], "supercell_matrix": [[-1, 2, -1], [1, 2, 1], [2, -1, -1]], "nearest_image_Å": 12.4}, "run_times": ["a rough start in PBEsol or PBEsol+U, an HSE06 relaxation, and the couplings in HSE06 and then in the three other methods, in VASP (144 atoms): 12,342 s on 16 vCPUs (AMD EPYC).", "a rough start in PBEsol or PBEsol+U and an HSE06 relaxation of the other state, in VASP (144 atoms): 5,994 s on 16 vCPUs (Intel Xeon)."]}